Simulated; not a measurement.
{"formula": "Li2Dy2ZrS6", "space_group": "C2/m", "property": "effective masses", "method": {"name": "r²SCAN without spin–orbit coupling or phonons, as the bare bands' conductivity masses, averaged over each edge's carriers at 300 K", "program": "Our DFT code and BoltzTraP2 26.3.1", "known_error": "We have no test with 4f electrons in the core, and in our tests against HSE06 with spin–orbit coupling, r²SCAN's mean masses were 8% off for the electrons of 12 semiconductors and 13% off for the holes of nine, which were mostly too light."}, "notes": ["A carrier's mass is the harmonic mean over directions.", "The distance to the next band is the least at one k-point, among the states within 0.1 eV of the edge.", "Real 4f levels, which are left out, can lie within the gap, and then take the place of a band edge.", "Coordinates of k are in the reciprocal axes of the conventional cell.", "The remaining notes are on the crystal's structure and ground state.", "Dy is calculated as trivalent, with its 4f electrons held in the core, so their moment and levels are left out. Its PAW file is pslibrary's, regenerated with an added f projector that was set by agreement with VASP.", "The gap in r²SCAN is typically 20 to 30% too narrow, by our tests."], "values": {"electron_mass_mₑ": 0.61, "electron_masses_by_direction_mₑ": {"at 3° from the normal to the ab plane": 0.8, "across that direction": 0.55}, "electron_density_of_states_mass_mₑ": 1.5, "effective_density_of_conduction_states_at_300_K_per_cm3": 4.6e+19, "conduction_bottom_at": "zone-boundary point k = (0, 1, 0)", "distance_to_the_next_conduction_band_eV": 0.28, "hole_mass_mₑ": 1.0, "hole_masses_by_direction_mₑ": {"at 5° from the normal to the ab plane": 0.49, "at 5° from a": 2.1, "along b": 2.1}, "hole_density_of_states_mass_mₑ": 2.8, "effective_density_of_valence_states_at_300_K_per_cm3": 1.2e+20, "valence_top_at": "near k = (0.22, 0.08, −0.05)", "distance_to_the_next_valence_band_eV": 0.01}, "structure": {"cell": {"a": 6.706, "b": 11.537, "c": 6.495, "beta": 108.65}, "sites": [["Li", "4g", 0, 0.1574, 0], ["Dy", "4h", 0, 0.3342, 0.5], ["Zr", "2c", 0, 0, 0.5], ["S", "4i", 0.2373, 0, 0.259], ["S", "8j", 0.232, 0.161, 0.7406]], "relaxed_in": "r²SCAN", "starting_structure": "a calculated one from the Alexandria database"}, "ground_state": {"method": "r²SCAN", "program": "our DFT code", "energy_above_hull_meV_per_atom": 17, "magnetic_order_without_4f_moments": "none"}, "notes_on_the_results": {"notes": ["The valence band comes within 0.02 eV of its top at a point near k = (0, 0.33, 0) too."]}, "run_times": {"this_property": ["Our DFT code, r²SCAN single point with band energies, 2 runs (11 atoms, 36 k-points): 8 s (bands at 1 k-point) and 15 s (bands at 76 k-points) on 4 vCPUs.", "Our DFT code, r²SCAN single point with band energies, 4 runs (11 atoms, 36 k-points): from 7 s to 40 s (both of those: bands at 320 k-points) on 16 vCPUs, summing to 81 s.", "BoltzTraP2, band interpolation and Boltzmann transport (11 atoms, 6 bands, 592 irreducible k-points): 9 s on 4 vCPUs (AMD EPYC).", "Together these used 24 vCPU-minutes."]}}